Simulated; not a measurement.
{"formula": "Mg3HgSe4", "space_group": "Pmn2_1", "property": "electronic permittivity and Born charges", "method": {"name": "HSE06 perturbation theory, with the ions held, on the structure from r²SCAN+rVV10", "program": "dft", "known_error": "In our tests of HSE06 on 19 crystals without moments, the electronic permittivity was typically 2% from the measured one, and at worst 35% too low."}, "notes": ["The indices and the reflectance, at normal incidence, hold well below the gap and above the vibrations, and the polarisability is by Clausius and Mossotti's relation. A single permittivity is a mean over directions, and the single index and the reflectance follow from the mean electronic permittivity. The principal indices are listed lowest first, and the birefringence is their spread.", "Tensors have x along a and y in the plane of a and b, and a Born tensor is that of the atom at its site's listed position, with a row for each direction of the field. An element's sites are numbered in the structure's order.", "The structure's stability wasn't tested in HSE06.", "The values leave out spin–orbit coupling.", "The remaining notes are on the crystal's structure and ground state.", "The gap in r²SCAN+rVV10 is typically 20 to 30% too narrow, by our tests."], "values": {"electronic_permittivity": 5.05, "refractive_index": 2.25, "principal_refractive_indices": [2.23, 2.252, 2.26], "birefringence": 0.03, "reflectance_below_the_gap": 0.148, "electronic_polarisability_Å3_per_formula_unit": 29.4, "electronic_permittivity_tensor": [[5.07, 0, 0], [0, 4.97, 0], [0, 0, 5.11]], "born_charges_e": [{"site": "Mg1", "mean": 1.92, "tensor": [[2.05, 0, 0], [0, 1.75, -0.19], [0, 0.31, 1.97]]}, {"site": "Mg2", "mean": 1.95, "tensor": [[1.83, -0.15, 0.26], [0.3, 2.02, -0.08], [-0.27, 0.17, 1.99]]}, {"site": "Hg", "mean": 2.43, "tensor": [[2.46, 0, 0], [0, 2.32, -0.03], [0, -0.02, 2.52]]}, {"site": "Se1", "mean": -2.04, "tensor": [[-1.88, 0, 0], [0, -2.15, 0.11], [0, 0.02, -2.09]]}, {"site": "Se2", "mean": -2.02, "tensor": [[-1.9, 0, 0], [0, -1.91, 0], [0, 0.01, -2.24]]}, {"site": "Se3", "mean": -2.1, "tensor": [[-2.2, 0.17, -0.09], [-0.03, -2.03, 0.06], [-0.07, 0.01, -2.07]]}]}, "structure": {"cell": {"a": 8.466, "b": 7.33, "c": 6.896}, "sites": [["Mg", "2a", 0, 0.1674, 0], ["Mg", "4b", 0.2496, 0.3337, 0.4996], ["Hg", "2a", 0, 0.833, 0.5028], ["Se", "2a", 0, 0.1767, 0.372], ["Se", "2a", 0, 0.8342, 0.8905], ["Se", "4b", 0.2425, 0.3378, 0.8718]], "relaxed_in": "r²SCAN+rVV10", "starting_structure": "a calculated one from the Alexandria database"}, "ground_state": {"method": "r²SCAN+rVV10", "program": "dft", "energy_above_hull_meV_per_atom": 30, "magnetic_order": "none"}, "run_times": {"this_property": ["HSE06 single point (16 atoms, 3×3×3 k-mesh): 46 s on 16 vCPUs (AMD EPYC).", "HSE06 DFPT permittivity and Born charges with their ground state (16 atoms, 3×3×3 k-mesh, further k-points of its own for the field's response): 6.4 min on 32 vCPUs (AMD EPYC).", "Together these used 3.6 vCPU-hours."]}}